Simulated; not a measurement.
{"formula": "YBiO3", "space_group": "R3c", "property": "band gap under pressure", "method": {"name": "r²SCAN, from cells of slightly less and more volume with the shape and atoms relaxed, at 0 K", "program": "dft", "known_error": "In our tests of r²SCAN on nine mostly stiff crystals without moments, the gap's dE/d ln V was on average 1.0 eV from the measured one and its dE/dP 7 meV per GPa, though a soft crystal's error per GPa can be many times that."}, "notes": ["The slopes leave out spin–orbit coupling, which can change them.", "The remaining notes are on the crystal's structure and ground state.", "With spin–orbit coupling a gap in r²SCAN is usually too narrow, so it needn't be nearer the real one than the gap without."], "caution": "The crystal's structure or ground state is in some doubt; see the notes after the results.", "structure": {"cell": {"a": 6.055, "c": 15.025}, "sites": [["Y", "6a", 0, 0, 0], ["Bi", "6a", 0, 0, 0.2119], ["O", "18b", 0.0464, 0.2907, 0.1118]], "relaxed_in": "r²SCAN", "starting_structure": "a calculated one from the Materials Project"}, "values": {"gap_slope_with_pressure_meV_per_GPa": -22.1, "gap_slope_with_log_volume_eV": 1.01, "least_direct_gap_slope_with_log_volume_eV": 1.7, "hydrostatic_bulk_modulus_GPa": 45.9}, "ground_state": {"method": "r²SCAN", "program": "dft", "energy_above_hull_meV_per_atom": 65, "band_gap_eV": 3.59, "band_gap_with_spin_orbit_eV": 3.13, "magnetic_order": "none"}, "notes_on_the_results": {"notes": ["With 2% less and more volume (steps of 0.02 in ln V), and the shape and atoms relaxed, the pressure changes by +1.07 and −0.76 GPa, which is a bulk modulus of 45.9 GPa. Each 1% of volume changes a by 0.23% and c by 0.55%.", "The r²SCAN gap changes by −18 meV when squeezed and by +23 meV when stretched, so dE/d ln V is 1.01 eV and dE/dP is −22.1 meV per GPa.", "The least direct gap changes by −32 meV when squeezed and by +36 meV when stretched, so its dE/d ln V is 1.70 eV and its dE/dP is −37.0 meV per GPa.", "The remaining notes are on the crystal's structure and ground state.", "Another structure of this formula, one built by analogy in space group C2/c, lies 14 meV per atom below the crystal.", "Without spin–orbit coupling, a wide gap in r²SCAN of an oxide of Bi is typically within about 10% of the measured edge of absorption."]}, "run_times": {"this_property": ["r²SCAN relaxation in a fixed cell, 5 runs (10 atoms, 6×6×6 k-mesh): from 7 s to 14 s (both of those: 5 steps) on 16 vCPUs (AMD EPYC), summing to 48 s.", "r²SCAN single point with band energies, 3 runs (10 atoms, 4×4×4 k-mesh, bands at 36 k-points): 9 s each on 4 vCPUs (AMD EPYC), summing to 27 s.", "Together these used 15 vCPU-minutes."]}}